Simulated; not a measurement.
{"formula": "C13H10BrN3O", "space_group": "P-1", "property": "spin–orbit splittings at the band edges", "method": {"name": "r²SCAN with spin–orbit coupling", "program": "dft", "known_error": "In our tests on 11 semiconductors with no atom heavier than tellurium, r²SCAN's split-off energies were typically 5% under the measured ones (in Carrier and Wei, arXiv:cond-mat/0403409), while its gaps are usually too narrow, and its spin splittings have had only one test against measurement (Sakano et al., arXiv:1205.3005)."}, "notes": ["The bands, and so the gap, were made self-consistent with spin–orbit coupling, with no atom moved.", "The crystal has an inversion, which with time reversal keeps every level twofold, so no band's spins are split.", "Coordinates of k are in the reciprocal axes of the conventional cell.", "The remaining notes are on the crystal's structure and ground state.", "In a crystal of molecules, the gap in r²SCAN+rVV10 was typically 35 to 45% narrower than by G₀W₀ in our tests."], "values": {"r²SCAN_gap_without_the_coupling_eV": 3.35, "r²SCAN_gap_with_the_coupling_eV": 3.35, "valence_top_at": "near k = (0.11, 0.17, −0.56)", "conduction_bottom_at": "zone-boundary point k = (0, 0.5, 0)", "valence_spin_splitting_meV": 0, "valence_spin_splitting_coefficient_α_eV_Å": 0, "conduction_spin_splitting_meV": 0, "conduction_spin_splitting_coefficient_α_eV_Å": 0}, "structure": {"cell": {"a": 4.003, "b": 10.297, "c": 14.474, "alpha": 107.14, "beta": 90.78, "gamma": 98.67}, "sites": [["C", "2i", 0.0242, 0.4197, 0.3417], ["C", "2i", 0.0518, 0.7809, 0.6106], ["C", "2i", 0.1046, 0.354, 0.4088], ["C", "2i", 0.1719, 0.3083, 0.0151], ["C", "2i", 0.1989, 0.6471, 0.7386], ["C", "2i", 0.2468, 0.3611, 0.9385], ["C", "2i", 0.2329, 0.1771, 0.01], ["C", "2i", 0.2583, 0.9985, 0.6157], ["C", "2i", 0.2726, 0.84, 0.694], ["C", "2i", 0.3927, 0.2849, 0.858], ["C", "2i", 0.3765, 0.1004, 0.9291], ["C", "2i", 0.3672, 0.9264, 0.2316], ["C", "2i", 0.4622, 0.1548, 0.8535], ["H", "2i", 0.0892, 0.1269, 0.4983], ["H", "2i", 0.0632, 0.3684, 0.0786], ["H", "2i", 0.1975, 0.463, 0.9421], ["H", "2i", 0.1717, 0.1358, 0.0696], ["H", "2i", 0.2623, 0.5932, 0.7888], ["H", "2i", 0.1935, 0.9834, 0.2074], ["H", "2i", 0.2779, 0.4049, 0.4715], ["H", "2i", 0.2257, 0.8581, 0.2676], ["H", "2i", 0.4563, 0.327, 0.7989], ["H", "2i", 0.4259, -0.0019, 0.9243], ["O", "2i", 0.317, 0.1078, 0.5957], ["N", "2i", 0.0468, 0.8799, 0.5646], ["N", "2i", 0.3492, 0.7786, 0.7574], ["N", "2i", 0.3963, 0.973, 0.6953], ["Br", "2i", 0.2323, 0.6043, 0.3593]], "relaxed_in": "r²SCAN+rVV10", "starting_structure": "a measured one from the Crystallography Open Database"}, "ground_state": {"method": "r²SCAN+rVV10", "program": "dft", "energy_above_hull_meV_per_atom": 238, "magnetic_order": "none"}, "notes_on_the_results": {"notes": ["Without the coupling, neither edge is a threefold level that lies clear of the other bands, so no split-off energy is given.", "The remaining notes are on the crystal's structure and ground state.", "Its volume ends 7% smaller than in the measured structure from which it began. The calculation leaves out thermal and zero-point expansion."]}, "run_times": {"this_property": ["r²SCAN single point, 2 runs (56 atoms): 9 s (24 k-points) and 27 s (96 k-points) on 16 vCPUs (AMD EPYC).", "r²SCAN single point with band energies, 2 runs (56 atoms, 24 k-points): 21 s (bands at 47 k-points) and 26 s (bands at 78 k-points) on 16 vCPUs (AMD EPYC).", "r²SCAN+SOC single point with band energies (56 atoms, 24 k-points, with a search for the band edges over many further k-points): 26 s on 16 vCPUs (AMD EPYC).", "Together these used 29 vCPU-minutes."]}}